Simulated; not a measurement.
{"formula": "Mg2Ni2AuZn5", "space_group": "P4/mbm", "property": "relaxed structure and formation energy", "method": {"name": "r²SCAN", "program": "dft", "known_error": "On alloys and other crystals with few anions or none in our tests, it missed measured formation enthalpies by 0.05 eV per atom and volumes by 1.5% on average. Its competing phases and elements may have used any of our builds. Put on one zero, their energies agreed within 0.13 meV per atom in nine of ten, but about one magnetic run in fifty ended in another state."}, "notes": ["A learned potential took the relaxation's first steps, and DFT finished it. No distortion of lower symmetry was looked for, except any that an order of spins or orbitals brings, so the crystal may be unstable against one.", "The values with spin–orbit coupling rest on a further run, with no atom moved. All the others leave it out.", "The hull is built from a list of measured and predicted phases of these elements, in the same method. Most of those were relaxed by a learned potential and then loosely by DFT, which in a few left the potential's cell as it was.", "In our tests the cohesive energies of 22 transition metals missed by 0.4 eV per atom on average, and a compound carries its elements' errors in proportion.", "The states at the Fermi level are averaged over about 0.1 eV.", "A label such as Zn1 counts that element's sites, in the structure's order.", "The formation energy is relative to hcp Mg, ferromagnetic fcc Ni, fcc Au and hcp Zn.", "Our list of phases has no other structure of this formula, so none was compared."], "structure": {"cell": {"a": 8.732, "c": 3.848}, "sites": [["Mg", "4g", 0.1752, 0.6752, 0], ["Ni", "4g", 0.3833, 0.8833, 0], ["Au", "2a", 0, 0, 0], ["Zn", "2c", 0, 0.5, 0.5], ["Zn", "8j", 0.073, 0.2076, 0.5]], "relaxed_in": "r²SCAN", "before_relaxation": {"source": "a calculated one from the Alexandria database", "space_group": "P4/mbm", "cell": {"a": 8.827, "c": 3.927}, "sites": [["Mg", "4g", 0.1754, 0.6754, 0], ["Ni", "4g", 0.3835, 0.8835, 0], ["Au", "2a", 0, 0, 0], ["Zn", "2c", 0, 0.5, 0.5], ["Zn", "8j", 0.074, 0.2079, 0.5]]}}, "values": {"formation_energy_eV_per_atom": -0.208, "energy_above_hull_meV_per_atom": 97, "cohesive_energy_eV_per_atom": 2.56, "band_gap_eV": 0.0, "states_at_fermi_level_per_eV_per_atom": 0.35, "unenhanced_sommerfeld_coefficient_mJ_per_K2_per_mol_of_atoms": 0.82, "density_g_per_cm3": 7.81, "volume_Å3_per_atom": 14.67, "magnetic_order": "none", "formation_energy_with_spin_orbit_eV_per_atom": -0.212, "band_gap_with_spin_orbit_eV": 0.0, "states_at_fermi_level_with_spin_orbit_per_eV_per_atom": 0.34, "dimensions_of_bonding": 3, "is_polar": false, "nearest_neighbours_Å": {"Ni–Zn": 2.4, "Mg–Ni": 2.57, "Au–Zn": 2.72}, "neighbours": {"Mg": "3 Ni (1 at 2.57 and 2 at 2.60 Å), 10 Zn (2 at 2.90, 4 at 2.94 and 4 at 3.07 Å) and 2 Au at 3.22 Å", "Ni": "6 Zn (2 at 2.40 and 4 at 2.49 Å), 3 Mg (1 at 2.57 and 2 at 2.60 Å) and 1 Ni at 2.88 Å", "Au": "8 Zn at 2.72 Å and 4 Mg at 3.22 Å", "Zn1": "4 Ni at 2.40 Å, 4 Zn at 2.63 Å and 4 Mg at 2.90 Å", "Zn2": "2 Ni at 2.49 Å, 4 Zn (1 at 2.63, 1 at 2.71 and 2 at 2.72 Å), 2 Au at 2.72 Å and 4 Mg (2 at 2.94 and 2 at 3.07 Å)"}, "shortest_distances_of_other_pairs_Å": {"Ni–Au": 3.5, "Mg–Mg": 3.85, "Au–Au": 3.85}, "lowest_mixture_of_other_formulas": [{"formula": "Ni16Zn53", "space_group": "Cmce", "share_of_atoms": 0.373, "formation_energy_eV_per_atom": -0.201, "structure_is_from": "the Materials Project"}, {"formula": "Mg2NiZn3", "space_group": "R-3m", "share_of_atoms": 0.3, "formation_energy_eV_per_atom": -0.253, "structure_is_from": "Alexandria"}, {"formula": "MgAu", "space_group": "Pm-3m", "share_of_atoms": 0.2, "formation_energy_eV_per_atom": -0.61, "structure_is_from": "the Materials Project"}, {"formula": "NiZn", "space_group": "P4/mmm", "share_of_atoms": 0.127, "formation_energy_eV_per_atom": -0.254, "structure_is_from": "the Materials Project"}], "energy_above_that_mixture_meV_per_atom": 97}, "notes_on_the_results": {"notes": ["No lower state came from starting with parallel or opposed spins."]}, "run_times": {"relaxation_and_ground_state": ["The learned potential PET-OMat, first guess at the structure, which DFT may not use (20 atoms): 12 s on 4 vCPUs (AMD EPYC).", "r²SCAN single point, 5 runs (20 atoms): from 26 s (108 k-points, light settings) to 56 s (108 k-points, spin-polarised, light settings) on 4 vCPUs (Intel Xeon), summing to 3.7 min.", "r²SCAN single point, 6 runs: from 21 s (20 atoms, 288 k-points) to 48 s (40 atoms, 54 k-points, spin-polarised, light settings) on 16 vCPUs (Intel Xeon), summing to 3.5 min.", "r²SCAN relaxation (20 atoms, 126 k-points, 5 steps): 16 s on 16 vCPUs (Intel Xeon).", "r²SCAN single point with band energies (20 atoms, 160 k-points, bands at 103 k-points): 39 s on 16 vCPUs (Intel Xeon).", "r²SCAN single point with density of states (20 atoms, 64 k-points, 512-point k-mesh for the density of states): 19 s on 16 vCPUs (Intel Xeon).", "r²SCAN+SOC single point with density of states (20 atoms, 64 k-points, 512-point k-mesh for the density of states): 62 s on 16 vCPUs (Intel Xeon).", "Together these used 1.8 vCPU-hours."]}}